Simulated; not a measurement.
{"formula": "NiPdNbTe3", "space_group": "P2_1/m", "property": "optical response and colour of a metal", "method": {"name": "r²SCAN+rVV10", "program": "dft", "known_error": "In our tests on 21 metals, its reflectance near 633 nm missed the measured one by 4 percentage points in the median, but by 19 to 28 in copper, TiN and AuAl₂, and in an earlier test by 38 in VN."}, "notes": ["The spectrum is that of independent particles, without local fields or spin–orbit coupling. The free electrons' damping isn't calculated, but taken as 0.1 eV. The transitions between bands are smeared by 0.1 eV, and their lifetimes, which would smooth peaks and dips, are left out.", "A reflectance is a flat surface's at normal incidence, and the colour is that of its mirror reflection in daylight. They and ε are means over polarisations. The film is free-standing and has that mean ε, and the sunlight is AM1.5G. The sphere is far smaller than the wavelength, and a value for a range is a mean over photon energy.", "Local fields would change ε most for light polarised perpendicular to its layers.", "The lowest plasmon is taken as the first energy at which ε₁ rises through zero with an ε₂ under 2, or under 5 if that zero is sharp. The strongest peak of energy loss can lie far higher. Over 8 eV ε₁ often grazes zero, so the plasmon can be many eV wide, and another zero could have counted. Its energy hasn't been tested against measurement."], "structure": {"cell": {"a": 7.667, "b": 3.719, "c": 10.39, "beta": 106.19}, "sites": [["Ni", "2e", 0.0923, 0.25, 0.0886], ["Pd", "2e", 0.5567, 0.25, 0.4249], ["Nb", "2e", 0.7228, 0.25, 0.7069], ["Te", "2e", 0.0813, 0.25, 0.8415], ["Te", "2e", 0.191, 0.25, 0.4784], ["Te", "2e", 0.4369, 0.25, 0.1572]], "relaxed_in": "r²SCAN+rVV10", "starting_structure": "a calculated one from the Open Quantum Materials Database"}, "values": {"unscreened_plasma_energy_of_free_electrons_eV": 2.11, "least_unscreened_plasma_energy_over_polarisations_eV": 0.96, "polarisation_of_plasmon_and_onset": "in the direction in which the crystal conducts best", "lowest_plasmon_eV": 17.53, "interband_onset_eV": null, "reflectance_percent": {"450 nm": 46, "550 nm": 45, "633 nm": 45, "650 nm": 45}, "permittivity_at_633_nm": {"ε1": 8.8, "ε2": 16}, "interband_ε2": {"0.5 eV": 21, "0.75 eV": 15, "1 eV": 13, "1.25 eV": 13, "1.5 eV": 15, "2 eV": 16, "3 eV": 11, "5 eV": 7.4}, "colour_CIELAB": {"L*": 73, "a*": -1, "b*": -1, "C*": 1}, "sunlight_absorbed_by_an_opaque_piece_percent": 55, "daylight_through_a_10_nm_film_percent": 27, "width_of_hyperbolic_range_eV": 0.0, "absorption_of_a_small_sphere_in_water_um2_per_um3": {"400 to 700 nm": 13, "700 to 1350 nm": 4.8}, "mean_interband_ε2_from_800_to_2500_nm": 15}, "ground_state": {"method": "r²SCAN+rVV10", "program": "dft", "energy_above_hull_meV_per_atom": 30, "magnetic_order": "none"}, "notes_on_the_results": {"notes": ["The free electrons' plasma energy is 2.11 eV (3.1 along b, 1.7 at 43° from a and 1.0 at 27° from c). The plasmon is given for light polarised in the direction in which the crystal conducts best. That polarisation's ε₁ first rises through zero at 0.82 eV, but with an ε₂ of 22 that is too damped to count as a plasmon. The lowest zero that is sharp, or has little loss, is the plasmon at 17.53 eV.", "Up to 8 eV, the mean ε₂ of the transitions between bands has a local peak of 17 at 2.3 eV. For light polarised in the direction in which the crystal conducts best, the ε₂ of the transitions between bands is already over 1 at 0.3 eV, the lowest energy that is looked at, so no onset is given. A clear window, in which it stays under 1 just above the plasmon, is looked for only where the plasmon lies under 5 eV.", "At 633 nm, by axis, ε is 4.1 + 18i along b, 10 + 14i at 10° from c and 12 + 17i nearly perpendicular to the bc plane. Depending on the polarisation, the reflectance runs from 35 to 51%, a contrast of 17 points by the unrounded values.", "The absorption of a small sphere of it in water has no strong, clear peak between 0.5 and 5 eV, but rises to 53 μm² per μm³ by 5 eV. The sphere's plasmon needs ε₁ near −3.5 and a small ε₂.", "From 4.54 eV to 7.15 eV, ε₁ is negative for one polarisation and positive for another, and that is the widest of several such stretches. But to count as hyperbolic it has to be larger in size than ε₂ in both, and no such range is 0.05 eV wide. Within that stretch it comes nearest at 6.24 eV, where ε is −0.98 + 6.6i at 6° from a and 0.83 + 5.4i nearly perpendicular to the ab plane.", "The remaining notes are on the crystal's structure and ground state.", "The crystal lies 30 meV per atom above another structure of this formula, one from OQMD in space group P2_1/m too but with its atoms arranged differently."]}, "run_times": {"this_property": ["r²SCAN+rVV10 single point with independent-particle optics (12 atoms, 192 k-points, 208 bands, k·p interpolation between the k-points): 47 s on 16 vCPUs (AMD EPYC)."]}}